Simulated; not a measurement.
{"formula": "K2Ag2Te3", "space_group": "Cmcm", "property": "relaxed structure and formation energy", "method": {"name": "r²SCAN+rVV10", "program": "dft"}, "notes": ["A learned potential took the relaxation's first steps, and DFT finished it. No distortion of lower symmetry was looked for, except any that an order of spins or orbitals brings, so the crystal may be unstable against one.", "The values with spin–orbit coupling rest on a further run, with no atom moved. All the others leave it out.", "The hull is built from a list of measured and predicted phases of these elements, in the same method. Most of those were relaxed by a learned potential and then loosely by DFT, which in a few left the potential's cell as it was.", "In our tests the cohesive energies of 22 transition metals missed by 0.4 eV per atom on average, and a compound carries its elements' errors in proportion.", "A label such as K1 counts that element's sites, in the structure's order.", "The formation energy is relative to bcc K, fcc Ag and trigonal Te.", "Our list of phases has no other structure of this formula, so none was compared.", "r²SCAN+rVV10 puts Cu's and Ag's filled d levels too high, so such a compound's gap is typically 0.6 to 1.1 eV too narrow, and can close."], "caution": "Some of these results are doubtful; see the notes after them.", "values": {"formation_energy_eV_per_atom": -0.608, "energy_above_hull_meV_per_atom": 45, "cohesive_energy_eV_per_atom": 2.85, "band_gap_eV": 0.0, "states_at_fermi_level_per_eV_per_atom": 0.08, "unenhanced_sommerfeld_coefficient_mJ_per_K2_per_mol_of_atoms": 0.18, "density_g_per_cm3": 5.21, "volume_Å3_per_atom": 30.79, "magnetic_order": "none", "formation_energy_with_spin_orbit_eV_per_atom": -0.603, "band_gap_with_spin_orbit_eV": 0.0, "states_at_fermi_level_with_spin_orbit_per_eV_per_atom": 0.08, "dimensions_of_bonding": 3, "is_polar": false, "nearest_neighbours_Å": {"Ag–Te": 2.8, "K–Ag": 3.37, "K–Te": 3.5}, "neighbours": {"K1": "8 Te (4 at 3.64 and 4 at 3.85 Å) and 2 K at 3.67 Å", "K2": "6 Ag (4 at 3.37 and 2 at 3.63 Å) and 8 Te (4 at 3.50, 2 at 3.63 and 2 at 3.81 Å)", "Ag": "4 Te (1 at 2.80, 1 at 2.86 and 2 at 2.96 Å), 1 Ag at 2.81 Å and 3 K (2 at 3.37 and 1 at 3.63 Å) [AgTe₄ tetrahedron, angles 101 to 117°]", "Te1": "6 Ag (2 at 2.86 and 4 at 2.96 Å) and 4 K (2 at 3.63 and 2 at 3.81 Å)", "Te2": "1 Ag at 2.80 Å, 1 Te at 2.82 Å (Ag–Te–Te 105°) and 6 K (2 at 3.50, 2 at 3.64 and 2 at 3.85 Å)"}, "lowest_mixture_of_other_formulas": [{"formula": "KAg3Te2", "space_group": "C2/m", "share_of_atoms": 0.429, "formation_energy_eV_per_atom": -0.436, "structure_is_from": "the Materials Project"}, {"formula": "K2Te3", "space_group": "Pnma", "share_of_atoms": 0.357, "formation_energy_eV_per_atom": -0.858, "structure_is_from": "the Materials Project"}, {"formula": "KAgTe", "space_group": "P6_3/mmc", "share_of_atoms": 0.214, "formation_energy_eV_per_atom": -0.743, "structure_is_by_analogy": true}], "energy_above_that_mixture_meV_per_atom": 45}, "structure": {"cell": {"a": 5.016, "b": 24.326, "c": 7.066}, "sites": [["K", "4c", 0, 0.0206, 0.25], ["K", "4c", 0, 0.8333, 0.25], ["Ag", "8f", 0, 0.3042, 0.5513], ["Te", "4c", 0, 0.2256, 0.25], ["Te", "8f", 0, 0.4154, 0.0504]], "relaxed_in": "r²SCAN+rVV10", "before_relaxation": {"source": "a calculated one from the Alexandria database", "space_group": "Cmcm", "cell": {"a": 5.106, "b": 24.6, "c": 7.221}, "sites": [["K", "4c", 0, 0.0251, 0.25], ["K", "4c", 0, 0.8343, 0.25], ["Ag", "8f", 0, 0.3044, 0.5514], ["Te", "4c", 0, 0.2266, 0.25], ["Te", "8f", 0, 0.4154, 0.0533]]}}, "notes_on_the_results": {"notes": ["The states at the Fermi level are averaged over about 0.1 eV. Its bands overlap so little that this average may be what gives it most of them, so they and the Sommerfeld coefficient are only rough.", "Through its 4 Te, Ag shares edges with 3 Ag, and corners with 9 Ag (Ag–Te–Ag 96 to 152°). That count leaves out K.", "The relaxed crystal is itself among the listed phases, one from Alexandria.", "No lower state came from starting with parallel spins.", "It has no gap, as the valence and conduction bands overlap, by at least 0.11 eV.", "With spin–orbit coupling it has no gap, as the valence and conduction bands overlap by at least 0.09 eV. Without it there is none, as they overlap by at least 0.11 eV. The two overlaps come from different k-points, so a change in them needn't all be the coupling's."], "on_the_method": {"known_error": "On compounds with a large volume per atom in our tests, it missed measured formation enthalpies by 0.06 eV per atom and volumes by 1.7% on average. Its competing phases and elements may have used any of our builds. Put on one zero, their energies agreed within 0.13 meV per atom in nine of ten, but about one magnetic run in fifty ended in another state."}}, "run_times": {"relaxation_and_ground_state": ["The learned potential PET-MAD, first guess at the structure, which DFT may not use (14 atoms): 9 s on 4 vCPUs (AMD EPYC).", "r²SCAN+rVV10 single point, 2 runs (14 atoms): 29 s (20 k-points, spin-polarised) and 34 s (80 k-points, light settings) on 4 vCPUs (Intel Xeon).", "r²SCAN+rVV10 single point, 3 runs (14 atoms): from 12 s (80 k-points, spin-polarised, light settings) to 20 s (200 k-points) on 16 vCPUs (Intel Xeon), summing to 49 s.", "r²SCAN+rVV10 relaxation (14 atoms, 144 k-points, 6 steps): 35 s on 16 vCPUs (Intel Xeon).", "r²SCAN+rVV10 single point with band energies, 2 runs (14 atoms, 120 k-points): 18 s (bands at 8 k-points) and 22 s (bands at 98 k-points) on 16 vCPUs (Intel Xeon).", "r²SCAN+rVV10 single point with density of states (14 atoms, 48 k-points, 384-point k-mesh for the density of states): 15 s on 16 vCPUs (Intel Xeon).", "r²SCAN+rVV10+SOC single point with density of states (14 atoms, 48 k-points, 384-point k-mesh for the density of states): 70 s on 16 vCPUs (Intel Xeon).", "r²SCAN+rVV10+SOC single point with band energies (14 atoms, 48 k-points, bands at 10 k-points): 23 s on 16 vCPUs (Intel Xeon).", "Together these used 67 vCPU-minutes."]}}